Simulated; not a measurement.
{"material": "amorphous TiO₂ on monolayer MoTe₂", "family": "amorphous insulators on monolayer channels", "design": {"channel": "MoTe2", "host": "Ti", "guest": null, "share": 0.4, "nitrogen": 0}, "what": "one periodic stack of amorphous TiO₂ and monolayer MoTe₂, with two interfaces", "formula": "Mo12Ti47H8O98Te24", "method": "A stack is periodic, with one perfect trigonal prismatic sheet of 12 formula units between the two faces of a film of the insulator. The film was melted and quenched alone by the learned potential PET-MAD, with every mass set to 25 u, and four hydrogens on each face, which extra anions balance (two H₂O in an oxide). Restraints kept it within 21 Å, the anions apart, and each hydrogen on an anion near its face. That potential, with D3's dispersion, laid the sheet on the film and set the stack's height. Then r²SCAN+rVV10 relaxed its atoms for up to about eight steps at Γ, and r²SCAN at one other k-point lined up the sheet and the film's middle by the potentials at their atoms. The insulator's edges are medians over 6 cells of the glass alone, which PET-MAD quenched and r²SCAN relaxed. They are from PBE0 with 1/ε∞ of exact exchange, in one snapshot of PET-MAD's zero-point and 300 K vibrations. The sheet is cut from the 2H crystal, as r²SCAN+rVV10 relaxes that. Its edges are the free sheet's in HSE06, each moved as spin–orbit coupling moves r²SCAN's. The code is our DFT code, but for the crystal, the spin–orbit shifts and the glass's ε∞, which are VASP's.", "check_against_measurements": {"summary": "This method failed its check, against 20 barriers for holes by photoemission on MoS₂ and WS₂ of one or more layers. A change of insulator was 1.31 eV off (root mean square), where 0.5 was allowed and predicting no change gives 1.28. The values were 1.0 eV off, and the worst, one each of TiO₂ and ZnO, 2.5 eV. Three changes of channel on silica were 0.95 eV off, against 0.57. Six conduction edges by internal photoemission were from 0.4 eV too low to 1.4 eV too high. These figures are from before hydrogen was tethered to the anions in the melt. The channel's gap, which the barrier for electrons subtracts, is unchecked, as are the density, the permittivity and the bonds.", "properties": {}}, "caveats": ["The barriers rest on the dipoles of the film's faces, which the potential and the assumed amount of hydrogen set, and the standard errors leave that out. The potential feels no long-range field, and nothing keeps a film unpolarised. So a stack's barriers are for the film's middle, between faces whose own can differ by 2 eV. An insulator that is grown on a sheet may meet it quite differently, and its screening of the sheet's gap isn't included.", "A stack has a gap if r²SCAN gives it over 0.3 eV at its one k-point. The others are averaged in, and the mean is unsound if they are the majority.", "By our own rule, a cell is partly crystallised if its cations' strongest Bragg peak is over half a perfect crystal's. Glassy ones have 0.15 to 0.4 of it, and some lie between.", "The hybrid's gaps of these glasses can miss those of real films by about 2 eV either way. Silica's is 9.9 eV against a measured 8.9 (Afanas'ev and Stesmans, 2000).", "The quick quench leaves defects in some films, such as molecules of water, or silicon with under four anions."], "this_stack": {"electron_barrier_ev": -0.66, "hole_barrier_ev": 3.948, "r2scan_gap_at_one_k_point_ev": 0.141}, "mean_of_all_stacks": {"electron_barrier_ev": -0.216, "hole_barrier_ev": 3.503, "percent_with_a_gap": 81.25}, "partly_crystallised": false, "strongest_bragg_peak_of_the_cations": 0.192, "closest_pair_across_without_hydrogen": {"atoms": "Te–O", "angstrom": 3.13}, "hydrogens_on_no_anion": 0, "quench_ps": 14.4, "structure_from_learned_potential": {"lattice_angstrom": [[12.271, 0.0, 0.0], [-6.135, 10.627, 0.0], [0.0, 0.0, 23.297]], "sites_fractional": [["Mo", 0.1564, 0.6584, 0.0881], ["Te", 0.8226, 0.3235, 0.0121], ["Te", 0.822, 0.3227, 0.1657], ["Mo", 0.3213, 0.9913, 0.0879], ["Te", 0.9891, 0.6579, 0.012], ["Te", 0.9904, 0.659, 0.1657], ["Mo", 0.1563, 0.1592, 0.0868], ["Te", 0.8241, 0.8243, 0.0091], ["Te", 0.8209, 0.8243, 0.1634], ["Mo", 0.3212, 0.491, 0.0861], ["Te", 0.9902, 0.1596, 0.0093], ["Te", 0.9883, 0.1563, 0.1638], ["Mo", 0.4872, 0.8254, 0.0839], ["Te", 0.1541, 0.4917, 0.0098], ["Te", 0.1568, 0.4912, 0.165], ["Mo", 0.4876, 0.3241, 0.0879], ["Te", 0.1553, 0.9912, 0.0103], ["Te", 0.1555, 0.9931, 0.1651], ["Mo", 0.6561, 0.6581, 0.086], ["Te", 0.3227, 0.3246, 0.0091], ["Te", 0.3215, 0.3259, 0.1646], ["Mo", 0.822, 0.9912, 0.0857], ["Te", 0.4886, 0.6568, 0.0082], ["Te", 0.4887, 0.6609, 0.1607], ["Mo", 0.6543, 0.1577, 0.0874], ["Te", 0.3184, 0.8248, 0.0092], ["Te", 0.3246, 0.8253, 0.1643], ["Mo", 0.8231, 0.4907, 0.0892], ["Te", 0.4868, 0.1568, 0.0106], ["Te", 0.4886, 0.1584, 0.165], ["Mo", 0.9898, 0.8256, 0.0879], ["Te", 0.6568, 0.4885, 0.012], ["Te", 0.6545, 0.4921, 0.1648], ["Mo", 0.9898, 0.3245, 0.0879], ["Te", 0.6561, 0.9933, 0.0083], ["Te", 0.6521, 0.9891, 0.1615], ["Ti", 0.5833, 0.9151, 0.7654], ["O", 0.7905, 0.7261, 0.5575], ["Ti", 0.1165, 0.1625, 0.3812], ["Ti", 0.4331, 0.2679, 0.3847], ["O", 0.4338, 0.4206, 0.4147], ["Ti", 0.0701, 0.7973, 0.7059], ["O", 0.243, 0.9263, 0.3966], ["O", 0.7901, 0.7906, 0.8555], ["Ti", 0.5481, 0.9235, 0.4833], ["Ti", 0.059, 0.3834, 0.6734], ["O", 0.3078, 0.537, 0.4432], ["O", 0.9271, 0.0665, 0.673], ["O", 0.6018, 0.7769, 0.7779], ["O", 0.0612, 0.6628, 0.8657], ["O", 0.9866, 0.7014, 0.5654], ["O", 0.2858, 0.6725, 0.8851], ["Ti", 0.1123, 0.7368, 0.4003], ["O", 0.0062, 0.2815, 0.611], ["O", 0.4949, 0.0203, 0.6032], ["Ti", 0.5358, 0.8932, 0.6341], ["O", 0.6112, 0.2558, 0.8777], ["O", 0.7386, 0.0563, 0.757], ["O", 0.2159, 0.5371, 0.6703], ["Ti", 0.0588, 0.0286, 0.6834], ["O", 0.8176, 0.9449, 0.5532], ["O", 0.4039, 0.7653, 0.4665], ["O", 0.4676, 0.6036, 0.8617], ["O", 0.3579, 0.0856, 0.8234], ["O", 0.9446, 0.0721, 0.4143], ["Ti", 0.1699, 0.4766, 0.3819], ["O", 0.5197, 0.4571, 0.5295], ["O", 0.3695, 0.1966, 0.5985], ["O", 0.9014, 0.3205, 0.4535], ["O", 0.5154, 0.1647, 0.3775], ["O", 0.0873, 0.9564, 0.8466], ["Ti", 0.1583, 0.8124, 0.5593], ["Ti", 0.3813, 0.5702, 0.6278], ["Ti", 0.396, 0.7063, 0.3893], ["O", 0.7881, 0.569, 0.4857], ["O", 0.9424, 0.7423, 0.7686], ["O", 0.4313, 0.8547, 0.3547], ["Ti", 0.7145, 0.4306, 0.8671], ["O", 0.935, 0.4177, 0.6774], ["O", 0.2325, 0.7223, 0.5494], ["O", 0.7558, 0.5038, 0.5917], ["O", 0.2823, 0.4202, 0.7776], ["Ti", 0.5206, 0.12, 0.8307], ["Ti", 0.7715, 0.5244, 0.4072], ["O", 0.9599, 0.1613, 0.5226], ["Ti", 0.8843, 0.0907, 0.5988], ["Ti", 0.6113, 0.6962, 0.7033], ["O", 0.459, 0.3324, 0.7348], ["O", 0.64, 0.8613, 0.6773], ["O", 0.2903, 0.5842, 0.3356], ["O", 0.1574, 0.3219, 0.3913], ["O", 0.1633, 0.726, 0.7275], ["O", 0.6562, 0.911, 0.4378], ["O", 0.7734, 0.8748, 0.3506], ["O", 0.2131, 0.2092, 0.842], ["O", 0.0108, 0.9161, 0.5266], ["O", 0.5992, 0.6926, 0.4876], ["O", 0.6501, 0.11, 0.5015], ["Ti", 0.2526, 0.6117, 0.5037], ["Ti", 0.7893, 0.5836, 0.7391], ["O", 0.1253, 0.7387, 0.3233], ["Ti", 0.214, 0.0824, 0.8025], ["Ti", 0.1314, 0.2919, 0.818], ["O", 0.2678, 0.3129, 0.515], ["O", 0.5277, 0.3796, 0.3277], ["Ti", 0.3566, 0.0394, 0.6193], ["O", 0.7957, 0.0073, 0.262], ["Ti", 0.4048, 0.9866, 0.3652], ["O", 0.4534, 0.8853, 0.7123], ["O", 0.1954, 0.1804, 0.7286], ["O", 0.6287, 0.3634, 0.4443], ["O", 0.1301, 0.0728, 0.4517], ["O", 0.8524, 0.4878, 0.9104], ["Ti", 0.6696, 0.1753, 0.5767], ["O", 0.9852, 0.8578, 0.6539], ["Ti", 0.233, 0.01, 0.4655], ["Ti", 0.259, 0.2445, 0.5871], ["O", 0.1706, 0.6287, 0.4241], ["Ti", 0.7997, 0.4171, 0.6437], ["O", 0.6953, 0.6129, 0.3789], ["O", 0.8095, 0.1659, 0.3486], ["O", 0.0231, 0.4225, 0.3439], ["Ti", 0.862, 0.0503, 0.3359], ["O", 0.0353, 0.285, 0.7379], ["O", 0.2783, 0.1806, 0.3582], ["Ti", 0.9265, 0.7532, 0.4933], ["O", 0.9411, 0.6702, 0.4108], ["O", 0.2957, 0.3748, 0.6393], ["Ti", 0.903, 0.1105, 0.7565], ["O", 0.3298, 0.6617, 0.7736], ["O", 0.8281, 0.3238, 0.569], ["O", 0.6009, 0.2023, 0.7665], ["O", 0.2753, 0.9849, 0.5397], ["O", 0.8474, 0.8325, 0.4531], ["O", 0.1689, 0.4192, 0.8663], ["O", 0.5695, 0.8668, 0.5564], ["Ti", 0.3327, 0.3573, 0.7197], ["O", 0.212, 0.8778, 0.6355], ["Ti", 0.6308, 0.6532, 0.839], ["O", 0.6539, 0.6059, 0.767], ["O", 0.6561, 0.2522, 0.6463], ["Ti", 0.3895, 0.4597, 0.4881], ["Ti", 0.6492, 0.4327, 0.5243], ["O", 0.3489, 0.5556, 0.5483], ["Ti", 0.2965, 0.7097, 0.7087], ["O", 0.3549, 0.9995, 0.2916], ["Ti", 0.5323, 0.5229, 0.3495], ["O", 0.8008, 0.4211, 0.3636], ["O", 0.6404, 0.5278, 0.8763], ["O", 0.4964, 0.5591, 0.2781], ["O", 0.1112, 0.8141, 0.4761], ["O", 0.4078, 0.1051, 0.6897], ["Ti", 0.6936, 0.786, 0.411], ["O", 0.9161, 0.6189, 0.6782], ["O", 0.1181, 0.1052, 0.6136], ["O", 0.393, 0.7311, 0.6359], ["O", 0.4517, 0.5554, 0.7003], ["O", 0.4558, 0.9969, 0.45], ["Ti", 0.5475, 0.1757, 0.4638], ["O", 0.696, 0.4319, 0.6998], ["O", 0.9372, 0.9731, 0.7604], ["Ti", 0.86, 0.694, 0.6186], ["Ti", 0.3135, 0.5638, 0.838], ["O", 0.5591, 0.6636, 0.6125], ["Ti", 0.9355, 0.864, 0.8141], ["O", 0.5272, 0.6801, 0.3772], ["O", 0.1023, 0.4672, 0.5211], ["O", 0.9649, 0.1601, 0.8277], ["O", 0.5325, 0.9745, 0.8276], ["O", 0.1427, 0.9575, 0.7345], ["Ti", 0.6604, 0.768, 0.552], ["O", 0.7924, 0.4917, 0.7996], ["Ti", 0.9467, 0.0026, 0.4876], ["O", 0.3862, 0.1661, 0.4616], ["Ti", 0.873, 0.3231, 0.3765], ["O", 0.0293, 0.1174, 0.3145], ["O", 0.7479, 0.6859, 0.6762], ["O", 0.5837, 0.2572, 0.5389], ["Ti", 0.9603, 0.3193, 0.5253], ["Ti", 0.5482, 0.255, 0.7079], ["O", 0.7349, 0.0812, 0.6129], ["H", 0.4757, 0.6251, 0.279], ["H", 0.1851, 0.8092, 0.3004], ["H", 0.3222, 0.056, 0.287], ["H", 0.7593, 0.918, 0.2568], ["H", 0.3455, 0.7601, 0.8778], ["H", 0.9345, 0.5516, 0.8927], ["H", 0.0569, 0.6709, 0.8248], ["H", 0.1404, 0.6633, 0.873]]}, "structure_after_r2scan": {"lattice_angstrom": [[12.271, 0.0, 0.0], [-6.135, 10.627, 0.0], [0.0, 0.0, 23.297]], "sites_fractional": [["Mo", 0.0701, 0.6481, 0.0895], ["Te", 0.7332, 0.3129, 0.0141], ["Te", 0.7366, 0.3157, 0.1673], ["Mo", 0.2321, 0.9806, 0.0899], ["Te", 0.9031, 0.6512, 0.0133], ["Te", 0.903, 0.6492, 0.1665], ["Mo", 0.0707, 0.1488, 0.0897], ["Te", 0.7351, 0.815, 0.0128], ["Te", 0.7353, 0.8148, 0.1661], ["Mo", 0.2342, 0.4811, 0.0905], ["Te", 0.903, 0.1495, 0.0126], ["Te", 0.9036, 0.1507, 0.1657], ["Mo", 0.4032, 0.8182, 0.0899], ["Te", 0.0714, 0.4829, 0.0119], ["Te", 0.069, 0.4826, 0.168], ["Mo", 0.4019, 0.3178, 0.0903], ["Te", 0.0687, 0.9827, 0.0116], ["Te", 0.0687, 0.9832, 0.1682], ["Mo", 0.5698, 0.6468, 0.0904], ["Te", 0.236, 0.3164, 0.0124], ["Te", 0.2349, 0.3154, 0.1682], ["Mo", 0.7339, 0.9823, 0.0897], ["Te", 0.4032, 0.6486, 0.0142], ["Te", 0.4028, 0.6502, 0.1665], ["Mo", 0.5684, 0.1466, 0.0907], ["Te", 0.2357, 0.8162, 0.0123], ["Te", 0.2347, 0.8149, 0.1669], ["Mo", 0.735, 0.4818, 0.0895], ["Te", 0.4013, 0.1488, 0.0136], ["Te", 0.4005, 0.1495, 0.1657], ["Mo", 0.9041, 0.8184, 0.09], ["Te", 0.5677, 0.481, 0.0125], ["Te", 0.5709, 0.4813, 0.1675], ["Mo", 0.9044, 0.3183, 0.0894], ["Te", 0.5685, 0.9828, 0.0119], ["Te", 0.5689, 0.982, 0.1682], ["Ti", 0.6072, 0.9186, 0.7651], ["O", 0.8229, 0.7364, 0.5564], ["Ti", 0.125, 0.1665, 0.3741], ["Ti", 0.437, 0.2612, 0.3835], ["O", 0.4429, 0.4164, 0.4145], ["Ti", 0.0932, 0.8, 0.706], ["O", 0.2491, 0.9251, 0.3992], ["O", 0.8224, 0.7994, 0.8549], ["Ti", 0.5718, 0.9259, 0.4809], ["Ti", 0.0879, 0.3923, 0.6717], ["O", 0.3215, 0.535, 0.4433], ["O", 0.9453, 0.071, 0.6757], ["O", 0.6329, 0.7842, 0.7764], ["O", 0.0896, 0.6629, 0.8649], ["O", 0.0096, 0.7072, 0.5665], ["O", 0.3225, 0.6858, 0.8805], ["Ti", 0.1269, 0.7351, 0.4004], ["O", 0.0351, 0.2883, 0.6102], ["O", 0.5217, 0.0246, 0.6017], ["Ti", 0.5663, 0.9002, 0.6329], ["O", 0.6365, 0.2569, 0.8754], ["O", 0.7617, 0.0607, 0.757], ["O", 0.2447, 0.5457, 0.6689], ["Ti", 0.0776, 0.033, 0.6839], ["O", 0.8523, 0.9531, 0.5519], ["O", 0.4241, 0.7652, 0.4673], ["O", 0.4991, 0.6039, 0.86], ["O", 0.3845, 0.093, 0.8202], ["O", 0.9507, 0.0716, 0.4128], ["Ti", 0.1757, 0.4773, 0.3832], ["O", 0.5337, 0.4555, 0.5286], ["O", 0.3632, 0.1853, 0.5959], ["O", 0.9497, 0.3456, 0.4501], ["O", 0.524, 0.1643, 0.3798], ["O", 0.1181, 0.9628, 0.8473], ["Ti", 0.1834, 0.8127, 0.5605], ["Ti", 0.4112, 0.5761, 0.6262], ["Ti", 0.412, 0.7033, 0.39], ["O", 0.8073, 0.5682, 0.4871], ["O", 0.9679, 0.7473, 0.7686], ["O", 0.4343, 0.8475, 0.3575], ["Ti", 0.7498, 0.4303, 0.8687], ["O", 0.9634, 0.4256, 0.6745], ["O", 0.2593, 0.7247, 0.5535], ["O", 0.7754, 0.508, 0.5927], ["O", 0.3064, 0.4268, 0.7733], ["Ti", 0.5447, 0.1225, 0.8297], ["Ti", 0.7808, 0.524, 0.4088], ["O", 0.9843, 0.1701, 0.5199], ["Ti", 0.9199, 0.0968, 0.5973], ["Ti", 0.6383, 0.7016, 0.7052], ["O", 0.4848, 0.3371, 0.7323], ["O", 0.6685, 0.8645, 0.6752], ["O", 0.2989, 0.5828, 0.3378], ["O", 0.1657, 0.3217, 0.3914], ["O", 0.1911, 0.7326, 0.7252], ["O", 0.6758, 0.9119, 0.4342], ["O", 0.7984, 0.8724, 0.3503], ["O", 0.2355, 0.2164, 0.833], ["O", 0.0601, 0.9311, 0.5166], ["O", 0.6272, 0.6979, 0.487], ["O", 0.668, 0.1124, 0.4999], ["Ti", 0.2743, 0.6151, 0.504], ["Ti", 0.8164, 0.5866, 0.7416], ["O", 0.1441, 0.7301, 0.325], ["Ti", 0.238, 0.0843, 0.8004], ["Ti", 0.1552, 0.3043, 0.8158], ["O", 0.2757, 0.3118, 0.5154], ["O", 0.5462, 0.3788, 0.3311], ["Ti", 0.3798, 0.0431, 0.6166], ["O", 0.7531, 0.9947, 0.2748], ["Ti", 0.4116, 0.9824, 0.3665], ["O", 0.483, 0.8941, 0.7094], ["O", 0.2207, 0.184, 0.7183], ["O", 0.6426, 0.3659, 0.4467], ["O", 0.1438, 0.0865, 0.4449], ["O", 0.8883, 0.4743, 0.9086], ["Ti", 0.6925, 0.1743, 0.5747], ["O", 0.0103, 0.8633, 0.654], ["Ti", 0.2232, 0.9973, 0.4694], ["Ti", 0.2603, 0.2429, 0.5874], ["O", 0.1813, 0.6249, 0.4278], ["Ti", 0.824, 0.4198, 0.6415], ["O", 0.7069, 0.6137, 0.3803], ["O", 0.8145, 0.1684, 0.3567], ["O", 0.0367, 0.422, 0.339], ["Ti", 0.8592, 0.0485, 0.3365], ["O", 0.062, 0.2936, 0.7368], ["O", 0.2863, 0.1861, 0.3524], ["Ti", 0.9475, 0.7509, 0.4917], ["O", 0.9565, 0.677, 0.4124], ["O", 0.3181, 0.3813, 0.6376], ["Ti", 0.9269, 0.1188, 0.757], ["O", 0.3674, 0.6722, 0.7697], ["O", 0.8502, 0.329, 0.5657], ["O", 0.6248, 0.2017, 0.7646], ["O", 0.3004, 0.9807, 0.537], ["O", 0.8727, 0.837, 0.454], ["O", 0.1993, 0.4345, 0.863], ["O", 0.5995, 0.8734, 0.5544], ["Ti", 0.3572, 0.3613, 0.7169], ["O", 0.238, 0.8857, 0.6354], ["Ti", 0.6649, 0.6537, 0.8432], ["O", 0.6805, 0.6065, 0.7697], ["O", 0.6821, 0.2567, 0.6449], ["Ti", 0.4009, 0.4554, 0.4884], ["Ti", 0.6632, 0.4297, 0.5248], ["O", 0.3733, 0.5592, 0.5471], ["Ti", 0.3267, 0.7179, 0.7062], ["O", 0.3794, 0.0044, 0.2939], ["Ti", 0.5373, 0.516, 0.3494], ["O", 0.8178, 0.4278, 0.3654], ["O", 0.686, 0.5372, 0.8804], ["O", 0.4614, 0.5234, 0.2846], ["O", 0.1306, 0.8019, 0.4783], ["O", 0.4356, 0.1152, 0.6851], ["Ti", 0.7154, 0.7815, 0.4084], ["O", 0.944, 0.6265, 0.6786], ["O", 0.1102, 0.1055, 0.6084], ["O", 0.4236, 0.7373, 0.6344], ["O", 0.4814, 0.5591, 0.6984], ["O", 0.4739, 0.9959, 0.4489], ["Ti", 0.5486, 0.1697, 0.4644], ["O", 0.7263, 0.4358, 0.7005], ["O", 0.9719, 0.987, 0.7616], ["Ti", 0.8821, 0.6957, 0.619], ["Ti", 0.3475, 0.5747, 0.8363], ["O", 0.5866, 0.6675, 0.6094], ["Ti", 0.9663, 0.8716, 0.8144], ["O", 0.5448, 0.6815, 0.3763], ["O", 0.127, 0.4752, 0.5278], ["O", 0.9894, 0.1729, 0.8275], ["O", 0.5529, 0.974, 0.826], ["O", 0.1655, 0.9617, 0.7349], ["Ti", 0.6892, 0.775, 0.5505], ["O", 0.8246, 0.4952, 0.8003], ["Ti", 0.9739, 0.0145, 0.4816], ["O", 0.3884, 0.1595, 0.4606], ["Ti", 0.8909, 0.3299, 0.3762], ["O", 0.0225, 0.122, 0.311], ["O", 0.7737, 0.6907, 0.6778], ["O", 0.5963, 0.2551, 0.5401], ["Ti", 0.9853, 0.3275, 0.5246], ["Ti", 0.5769, 0.2614, 0.707], ["O", 0.7661, 0.0884, 0.6092], ["H", 0.4098, 0.5629, 0.2834], ["H", 0.1877, 0.7766, 0.2909], ["H", 0.3846, 0.0693, 0.2685], ["H", 0.7213, 0.9087, 0.2624], ["H", 0.3855, 0.7742, 0.8797], ["H", 0.9701, 0.5455, 0.8937], ["H", 0.0864, 0.6573, 0.8236], ["H", 0.1716, 0.6734, 0.8753]]}, "definitions": "The barrier for holes is the channel's valence edge less the insulator's, and that for electrons is the insulator's conduction edge less the channel's. By our own rule, the glass's valence edge passes over one filled level for every 20 anions, which in oxides usually puts it 0.2 to 0.7 eV under the highest, and with nitrogen can put it further. Its conduction edge passes over up to as many empty levels that are spread over fewer than ten atoms.", "run_times": ["r²SCAN and HSE06 on the channel in our DFT code, 2 runs (3 to 12 atoms): 17 to 235 s each on 16 vCPUs (AMD EPYC, Intel Xeon).", "melt, quench and vibrations of the glass with PET-MAD, 6 runs (105 atoms): 1,273 to 3,228 s each on 4 vCPUs (AMD EPYC, Intel Xeon).", "r²SCAN relaxation of the glass in our DFT code, 6 runs (105 atoms): 143 to 1,404 s each on 16 vCPUs (AMD EPYC, Intel Xeon).", "levels of the glass in our DFT code, once with HSE06 and twice with dielectric-dependent PBE0, 6 runs (105 atoms): 282 to 732 s each on 16 vCPUs (AMD EPYC).", "melt and quench of the film with PET-MAD, 16 runs (153 atoms): 1,891 to 3,538 s each on 4 vCPUs (AMD EPYC).", "relaxation of the sheet on the film with PET-MAD and D3, 16 runs (189 atoms): 398 to 730 s each on 4 vCPUs (AMD EPYC, Intel Xeon).", "r²SCAN+rVV10 relaxation of the stack in our DFT code, 16 runs (189 atoms): 118 to 312 s each on 16 vCPUs (AMD EPYC, Intel Xeon)."]}